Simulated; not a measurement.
{"title": "NH₃(g) → NH₂* + H*, at two top atoms that face each other across a trough (bare Si and bare Si) on otherwise H-covered Si(110)", "sort": "dissociative adsorption", "process": "epitaxy on Si from the vapour, or its doping, pretreatment or contamination", "equation": "NH₃(g) → NH₂* + H*", "surface": "H-covered Si(110): unreconstructed. Each dangling bond bears H, except at the reacting site. The site is two top atoms that face each other across a trough (Si and Si), which are bare. What it costs to uncover a site isn't counted. In the equation, * marks a group on the surface.", "molecules": ["ammonia"], "series": [{"series": "dissociative adsorption, as the site changes (reaction: NH₃(g) → NH₂* + H*; crystal: Si; face: (110); cover of the other sites: H)", "what_changes": "the site", "here": "at two top atoms that face each other across a trough (bare Si and bare Si)"}, {"series": "dissociative adsorption, as the reaction changes (crystal: Si; face: (110); cover of the other sites: H; at two top atoms that face each other across a trough (bare Si and bare Si))", "what_changes": "the reaction", "here": "NH₃(g) → NH₂* + H*"}], "method": {"slab": "The slab has 5 atomic layers, and was built at the bulk's r²SCAN+rVV10 lattice constants. Its lowest layer is held, as is the underside's ending of H. The top's reconstruction and cover were chosen, and weren't tested against others. For this record DFT relaxed all but the 24 held atoms of the slab's 82 (Si₆₀H₂₂), in a periodic cell of 11.53 by 10.87 Å at 90° (1.25 nm²) that is 25 Å high.", "dft": "Plane-wave PAW DFT in our DFT code, with a cutoff of 510 eV (around which the plane waves fade out), a 2×2 mesh of k-points shifted from Γ by 0.5 and 0.5 of a step, Gaussian smearing of 0.02 eV and a dipole correction. Each gas is one molecule in a box, at the same cutoff. Structures were converged on r²SCAN+rVV10's own forces, to 0.03 eV/Å unless a doubt says otherwise, by our optimiser, in which a learned potential only chooses the next point. Each energy is then a single point with a search for lower electronic states, magnetic ones included. The values in HSE06-D3(BJ), rev-vdW-DF2, RPBE and ωB97M-V are such single points on r²SCAN+rVV10's structures, and not those methods' own minima or saddles. RPBE has no dispersion term, so can put a state that dispersion binds, as it does a large adsorbed molecule, far too high.", "search": "Paths were searched with the potential PET-MAD (PET-MAD-S 1.6, learned from r²SCAN without spin), with D3(BJ) added. From 2 choices of reacting atoms it relaxed 97 poses with the bonds half made, tried to climb from 3 of them to saddles, and drove the bonds from 10 other starts, and found 13 paths, repeats included. One of the lowest paths was then tried in DFT. Each saddle has a negative curvature in DFT, and was followed down on both sides. A lower path, or another reaction altogether, may exist. Any barrier between the gas and the path's start wasn't searched for in DFT.", "zero_point_terms": "They are harmonic, from the vibrations of 16 atoms at and around the reacting bonds, with all the others held. Each is for r²SCAN+rVV10's own states, and needn't suit a method whose value is between others."}, "known_errors": ["This sort of step missed our check against measurements. Against 3 measured activation energies of hydrides' and HCl's sticking on Si(001) and Ge(001), with zero-point terms added and the lowest of our mechanisms for each, r²SCAN+rVV10 was off by 0.33 eV on average (98% of their mean size), and too low in each. On the same structures the error was 0.26 eV (77%) in HSE06-D3(BJ), 0.21 eV (62%) in rev-vdW-DF2, 0.19 eV (57%) in RPBE. An apparent activation energy of sticking is only a rough measure of the saddle's energy from the gas.", "In 94 random steps of this kind, a second search with two to four times the tries found a path more than 0.1 eV lower, or one with no barrier, in 6, where barriers averaged 1.0 eV. Six slower ones hadn't ended, and neither search can find a mechanism that wasn't among its routes.", "On our structures, mostly of non-metals, VASP's single points repeated 133 of r²SCAN+rVV10's barriers to 0.008 eV on average (1% of their mean size), and 159 reaction energies to 0.012 eV (1%). A finer k-mesh moved such values by under 0.01 eV on average (under 1%), and by 0.17 eV at most.", "Energies are electronic ones, extrapolated to no smearing, with no zero-point, thermal or entropy terms and no spin–orbit coupling. They hold for this slab and coverage, and the slab's size wasn't varied for this case."], "reacting_bonds": {"site_and_mechanism": "NH₂ goes to a surface Si atom and H to the other", "bonds_to_form": ["N83–Si5", "H84–Si8"], "bonds_to_break": ["N83–H84"]}, "outcome": "One saddle was found on the path.", "values": [{"quantity": "barrier", "definition": "The energy of the saddle less that of the path's start.", "eV": {"r²SCAN+rVV10": 0.18, "HSE06-D3(BJ)": 0.28, "rev-vdW-DF2": 0.17, "RPBE": 0.17, "ωB97M-V": 0.35}, "agreement": "The slab's 4 methods with dispersion span 0.18 eV, or 100% of r²SCAN+rVV10's value.", "zero_point_term_to_add_eV": {"r²SCAN+rVV10": -0.15}}, {"quantity": "saddle's energy from the gas", "definition": "The energy of the saddle less that of the reactants apart. It's negative where the saddle lies below the gas's level.", "eV": {"r²SCAN+rVV10": -1.43, "HSE06-D3(BJ)": -1.4, "rev-vdW-DF2": -1.5, "RPBE": -1.0, "ωB97M-V": -1.52}, "agreement": "The slab's 4 methods with dispersion agree on the sign, and span 0.12 eV, or 8% of r²SCAN+rVV10's value. RPBE, without dispersion, has the same sign as r²SCAN+rVV10.", "zero_point_term_to_add_eV": {"r²SCAN+rVV10": -0.04}}, {"quantity": "reverse barrier", "definition": "The energy of the saddle less that of the path's end.", "eV": {"r²SCAN+rVV10": 1.05, "HSE06-D3(BJ)": 1.05, "rev-vdW-DF2": 0.94, "RPBE": 0.96, "ωB97M-V": 1.35}, "agreement": "The slab's 4 methods with dispersion span 0.41 eV, or 39% of r²SCAN+rVV10's value.", "zero_point_term_to_add_eV": {"r²SCAN+rVV10": -0.02}}, {"quantity": "adsorption energy", "definition": "The energy of the path's start less that of the reactants apart. It's negative where the gas binds. In that state Si5–N83 formed already, though none of the step's bonds has parted. Only places near the reacting sites were searched.", "eV": {"r²SCAN+rVV10": -1.61, "HSE06-D3(BJ)": -1.69, "rev-vdW-DF2": -1.67, "RPBE": -1.17, "ωB97M-V": -1.87}, "agreement": "The slab's 4 methods with dispersion agree on the sign, and span 0.26 eV, or 16% of r²SCAN+rVV10's value. RPBE, without dispersion, has the same sign as r²SCAN+rVV10.", "zero_point_term_to_add_eV": {"r²SCAN+rVV10": 0.11}}, {"quantity": "reaction energy", "definition": "The energy of the path's end less that of the reactants apart. It's negative where the step releases energy. The product is the minimum in which this path ends, and may not be the lowest.", "eV": {"r²SCAN+rVV10": -2.48, "HSE06-D3(BJ)": -2.46, "rev-vdW-DF2": -2.45, "RPBE": -1.96, "ωB97M-V": -2.87}, "agreement": "The slab's 4 methods with dispersion agree on the sign, and span 0.42 eV, or 17% of r²SCAN+rVV10's value. RPBE, without dispersion, has the same sign as r²SCAN+rVV10.", "zero_point_term_to_add_eV": {"r²SCAN+rVV10": -0.02}}], "rate_constants": {"about": "log₁₀ of rates in s⁻¹ over one saddle at one site, by harmonic transition-state theory. Each takes its method's energies, and r²SCAN+rVV10's quantum vibrations of the atoms that the zero-point terms cover, with those under 50 cm⁻¹ raised to that. The spread is that of the methods with dispersion. It isn't the whole error, since tunnelling, other paths, anharmonic motion and the other atoms' entropy are left out. None is given where a barrier is too low for the theory, or from a molecule that the method binds by under 3kT. They haven't been checked against measurements, and aren't rates of growth or etching.", "tables": [{"of": "From the path's start over the saddle. The molecule can desorb instead, so this doesn't rank gases by how readily they react.", "rates": [{"celsius": 400, "log10_per_second": {"r²SCAN+rVV10": null, "HSE06-D3(BJ)": 11.8, "rev-vdW-DF2": null, "RPBE": null, "ωB97M-V": 11.2}}, {"celsius": 600, "log10_per_second": {"r²SCAN+rVV10": null, "HSE06-D3(BJ)": 12.1, "rev-vdW-DF2": null, "RPBE": null, "ωB97M-V": 11.7}}, {"celsius": 800, "log10_per_second": {"r²SCAN+rVV10": null, "HSE06-D3(BJ)": 12.3, "rev-vdW-DF2": null, "RPBE": null, "ωB97M-V": 11.9}}, {"celsius": 1000, "log10_per_second": {"r²SCAN+rVV10": null, "HSE06-D3(BJ)": 12.4, "rev-vdW-DF2": null, "RPBE": null, "ωB97M-V": 12.1}}]}, {"of": "Backwards from the path's end over the saddle.", "rates": [{"celsius": 400, "log10_per_second": {"r²SCAN+rVV10": 4.5, "HSE06-D3(BJ)": 4.5, "rev-vdW-DF2": 5.3, "RPBE": 5.2, "ωB97M-V": 2.2}, "spread_in_decades": 3.1}, {"celsius": 600, "log10_per_second": {"r²SCAN+rVV10": 6.2, "HSE06-D3(BJ)": 6.2, "rev-vdW-DF2": 6.8, "RPBE": 6.8, "ωB97M-V": 4.5}, "spread_in_decades": 2.3}, {"celsius": 800, "log10_per_second": {"r²SCAN+rVV10": 7.3, "HSE06-D3(BJ)": 7.3, "rev-vdW-DF2": 7.8, "RPBE": 7.8, "ωB97M-V": 5.9}, "spread_in_decades": 1.9}, {"celsius": 1000, "log10_per_second": {"r²SCAN+rVV10": 8.1, "HSE06-D3(BJ)": 8.1, "rev-vdW-DF2": 8.5, "RPBE": 8.4, "ωB97M-V": 6.9}, "spread_in_decades": 1.6}]}]}, "notes": ["HSE06-D3(BJ)'s values are less sure, since the program warned of the saddle (dispersion reference change)."], "states": {"about": "All of these are r²SCAN+rVV10's, unless a key names another method. An atom's number is its place in the cell, and a bonded neighbour is any atom within about 1.3 times the sum of the covalent radii, which at a saddle can be a mere contact. Energies count from the surface before the step, with any arriving gas far away. An imaginary wavenumber is from DFT's curvature along a direction that the optimiser's model gave, so its size is a lower limit. Stiff vibrations are the harmonic ones above 1300 cm⁻¹, of the atoms around the reacting bonds alone. Bader's charges are left out where their basins were doubtful, and on a slab with covalent bonds between like atoms, where their signs can mislead. Löwdin's are on another scale, and are too positive by the electrons that their orbitals miss, as their mean shows. Atoms' moments are Hirshfeld's. A slab's gap and edges are those of the whole thin slab at its k-points, surface states and underside included, so they aren't the material's own. Those points omit Γ, so they can overstate even the slab's gap, and serve only to compare states. Where a molecule has no bound empty level, its LUMO is a state of its box. The dipole is the whole cell's, and is positive where its positive end is on top.", "in_order": [{"state": "the surface before the step", "is": "a minimum", "stiff_vibrations_per_cm": [2148, 2149, 2152, 2157], "bonded_neighbours_Å": {"Si5": "Si2 2.33, Si17 2.33, Si3 2.33", "Si8": "Si11 2.33, Si20 2.33, Si10 2.33"}, "loewdin_charges_e": {"Si5": 0.02, "Si8": 0.02, "mean of all atoms": 0.04}, "moments_muB": {"cell": 0.0, "Si8": 0.57, "Si5": -0.57}, "gap_eV": {"r²SCAN+rVV10": 1.21, "HSE06-D3(BJ)": 1.55}, "band_edges_from_the_vacuum_eV": {"r²SCAN+rVV10": {"highest_filled": -5.09, "lowest_empty": -3.88}, "HSE06-D3(BJ)": {"highest_filled": -5.27, "lowest_empty": -3.73}}, "dipole_e_Å": -0.02}, {"state": "the arriving gas", "is": "a molecule of NH₃", "lengths_Å": {"N83–H84": 1.01}, "stiff_vibrations_per_cm": [1670, 1671, 3473, 3592, 3595], "bonded_neighbours_Å": {"N83": "H84 1.01, H85 1.01, H86 1.01", "H84": "N83 1.01"}, "loewdin_charges_e": {"N83": -0.82, "H84": 0.33, "mean of all atoms": 0.04}, "homo_lumo_gap_eV": {"r²SCAN+rVV10": 6.23, "HSE06-D3(BJ)": 6.76}}, {"state": "the path's start", "is": "a minimum", "energy_eV": -1.61, "lengths_Å": {"N83–Si5": 1.91, "H84–Si8": 2.38, "N83–H84": 1.07}, "bonded_neighbours_Å": {"Si5": "N83 1.91, Si17 2.33, Si2 2.34, Si3 2.35", "Si8": "Si11 2.36, Si20 2.36, Si10 2.36", "N83": "H86 1.02, H85 1.02, H84 1.07, Si5 1.91", "H84": "N83 1.07"}, "loewdin_charges_e": {"Si5": 0.37, "Si8": -0.3, "N83": -0.62, "H84": 0.3, "mean of all atoms": 0.04}, "gap_eV": {"r²SCAN+rVV10": 1.69, "HSE06-D3(BJ)": 2.1}, "dipole_e_Å": 0.37}, {"state": "the saddle", "is": "a saddle", "energy_eV": -1.43, "lengths_Å": {"N83–Si5": 1.85, "H84–Si8": 1.87, "N83–H84": 1.34}, "angles_deg": {"H84–N83–Si5": 116, "N83–H84–Si8": 162}, "imaginary_wavenumber_per_cm": 1203, "stiff_vibrations_per_cm": [1315, 1561, 2126, 2129, 2135, 2140, 3397, 3498], "bonded_neighbours_Å": {"Si5": "N83 1.85, Si17 2.33, Si2 2.34, Si3 2.37", "Si8": "H84 1.87, Si20 2.35, Si11 2.35, Si10 2.37", "N83": "H86 1.02, H85 1.02, H84 1.34, Si5 1.85", "H84": "N83 1.34, Si8 1.87"}, "loewdin_charges_e": {"Si5": 0.41, "Si8": -0.16, "N83": -0.68, "H84": 0.16, "mean of all atoms": 0.04}, "gap_eV": {"r²SCAN+rVV10": 1.92, "HSE06-D3(BJ)": 2.36}, "dipole_e_Å": 0.3}, {"state": "the path's end", "is": "a minimum", "energy_eV": -2.48, "lengths_Å": {"N83–Si5": 1.73, "H84–Si8": 1.49, "N83–H84": 2.89}, "stiff_vibrations_per_cm": [1568, 2132, 2134, 2145, 2149, 2171, 3529, 3627], "bonded_neighbours_Å": {"Si5": "N83 1.73, Si2 2.34, Si3 2.36, Si17 2.36", "Si8": "H84 1.49, Si10 2.34, Si11 2.34, Si20 2.35", "N83": "H86 1.01, H85 1.01, Si5 1.73", "H84": "Si8 1.49"}, "loewdin_charges_e": {"Si5": 0.53, "Si8": 0.14, "N83": -0.85, "H84": -0.04, "mean of all atoms": 0.04}, "gap_eV": {"r²SCAN+rVV10": 2.06, "HSE06-D3(BJ)": 2.5}, "dipole_e_Å": 0.16}]}, "structures": {"about": "Positions in Å of the reacting groups and the atoms that hold them, with the vacuum along +z. The slab is periodic in its plane, so two bonded atoms may be printed a cell apart. The minima and saddles are r²SCAN+rVV10's.", "the path's start": "Si2 3.81 1.36 14.85; Si3 7.68 1.39 14.87; Si5 5.73 2.69 14.72; Si8 3.87 6.58 15.13; Si10 2.03 8.05 14.91; Si11 5.68 8.07 14.88; Si17 5.74 4.13 12.89; Si20 3.84 5.51 13.03; N83 5.64 3.89 16.21; H84 4.91 4.64 16.05; H85 6.52 4.39 16.33; H86 5.42 3.42 17.09", "the saddle": "Si2 3.81 1.38 14.86; Si3 7.63 1.44 14.91; Si5 5.68 2.78 14.80; Si8 3.91 6.58 15.04; Si10 2.03 8.02 14.94; Si11 5.72 8.08 14.88; Si17 5.75 4.12 12.89; Si20 3.84 5.49 12.96; N83 5.43 4.02 16.15; H84 4.62 5.05 15.86; H85 6.29 4.51 16.40; H86 5.06 3.62 17.01", "the path's end": "Si2 3.84 1.36 14.87; Si3 7.67 1.36 14.87; Si5 5.75 2.72 14.91; Si8 3.83 6.82 14.89; Si10 1.91 8.16 14.87; Si11 5.76 8.15 14.88; Si17 5.76 4.07 12.98; Si20 3.84 5.44 12.98; N83 5.63 3.74 16.30; H84 3.80 5.97 16.12; H85 6.33 4.46 16.47; H86 5.29 3.37 17.17"}, "run_times": ["relaxations with the learned potential PET-MAD and D3(BJ) (82 atoms): 25 s on 8 vCPUs (AMD EPYC).", "r²SCAN+rVV10 relaxation in our DFT code, with the learned potential PET-MAD choosing the steps, 7 runs (82 to 86 atoms): 34 to 135 s each on 16 vCPUs (AMD EPYC).", "r²SCAN+rVV10 single point in our DFT code, with a search for lower electronic states, 10 runs (82 to 86 atoms): 101 to 260 s each on 16 vCPUs (AMD EPYC).", "search for the step's paths with the learned potential PET-MAD and D3(BJ) (86 atoms): 387 s on 16 vCPUs (AMD EPYC).", "r²SCAN+rVV10 relaxation of a molecule in our DFT code, with the learned potential PET-MAD choosing the steps (4 atoms): 12 s on 8 vCPUs (AMD EPYC).", "r²SCAN+rVV10 single point of a molecule in our DFT code, with a search for lower electronic states (4 atoms): 13 s on 8 vCPUs (AMD EPYC).", "r²SCAN+rVV10 search for saddles and their ends in our DFT code, with the learned potential PET-MAD choosing the steps (86 atoms): 654 s on 16 vCPUs (Intel Xeon).", "rev-vdW-DF2 single point of a molecule in our DFT code, with a search for lower electronic states (4 atoms): 10 s on 8 vCPUs (AMD EPYC).", "RPBE single point of a molecule in our DFT code, with a search for lower electronic states (4 atoms): 6 s on 8 vCPUs (AMD EPYC).", "HSE06-D3(BJ) single point of a molecule in our DFT code, with a search for lower electronic states (4 atoms): 11 s on 8 vCPUs (AMD EPYC).", "ωB97M-V single point of a molecule in our DFT code, with a search for lower electronic states (4 atoms): 32 s on 8 vCPUs (AMD EPYC).", "rev-vdW-DF2 single point in our DFT code, with a search for lower electronic states (82 atoms): 86 s on 16 vCPUs (AMD EPYC).", "RPBE single point in our DFT code, with a search for lower electronic states (82 atoms): 83 s on 16 vCPUs (AMD EPYC).", "HSE06-D3(BJ) single point in our DFT code, with a search for lower electronic states (82 atoms): 20 s on one H200.", "ωB97M-V single point in our DFT code, with a search for lower electronic states (82 atoms): 38 s on one H200.", "rev-vdW-DF2 single points on 3 structures in our DFT code, with a search for lower electronic states (86 atoms): 160 s on 16 vCPUs (AMD EPYC).", "RPBE single points on 3 structures in our DFT code, with a search for lower electronic states (86 atoms): 154 s on 16 vCPUs (AMD EPYC).", "HSE06-D3(BJ) single points on 3 structures in our DFT code, with a search for lower electronic states (86 atoms): 43 s on one H200.", "ωB97M-V single points on 3 structures in our DFT code, with a search for lower electronic states (86 atoms): 105 s on one H200.", "r²SCAN+rVV10 force constants by finite differences in our DFT code, 4 runs (82 to 86 atoms): 830 to 2,991 s each on 16 vCPUs (AMD EPYC, Intel Xeon).", "r²SCAN+rVV10 force constants by finite differences in our DFT code (4 atoms): 40 s on 8 vCPUs (AMD EPYC)."]}